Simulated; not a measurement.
{"step": "Cl2* → 2 Cl*", "face": "CoSi₂(111)", "about": "Part of a network of reactions for the thermal atomic layer deposition of CoSi2 on itself. The slab was cut from the crystal at rev-vdW-DF2's lattice (a = 5.349 Å), and is 10.7 Å thick, with its lowest 50% of atoms held and Si outermost. In rev-vdW-DF2 it had the lowest surface energy of 18 endings of 9 low-index faces that aren't polar, each in its smallest cell, at chemical potentials midway between those of the film's equilibria with its two neighbouring solids. In rev-vdW-DF2's tests of this slab with Cl, CO and an adatom, a finer k-mesh than the energies' moved an energy of adsorption by up to 0.02 eV (1.6%), a wider cell (where the site was the same) by 0.01 eV (1.2%), and more held layers by 0.09 eV (7.5%), where the percentages are of those energies' mean size.", "method": "Plane-wave PAW DFT in our DFT code. rev-vdW-DF2 made the structures and vibrations, from starts that learned potentials proposed, and r²SCAN+rVV10, optB88-vdW and RPBE are single points on those structures. optB88-vdW is close kin to rev-vdW-DF2, so their agreement shows little, and RPBE has no dispersion, so it binds large fragments too weakly. A star marks what is adsorbed. Each fragment is alone in its cell on a clean face, where a film that grows is crowded and rough. Energies are electronic, with no zero-point energy unless they say so. The slab is Co36Si72, with its lowest 54 atoms held, in a cell of 1.12 nm² by 27.5 Å, with a dipole correction. Its k-mesh is 2×2 shifted for structures and 3×3 shifted for energies, which are extrapolated from a Gaussian smearing of 0.2 eV. Each energy had a search for lower electronic states. rev-vdW-DF2's also tested for a magnet, and the other methods have spin only where it found one. Wavenumbers are with the slab held still, so by the reduced mass the stretch of a bond to one of its atoms is too low, by up to about half where that atom is much the lighter. Reactants and products are each at their lowest found, and apart, from runs that aren't among those timed here. Free molecules and solids were relaxed in rev-vdW-DF2 too, in cells and meshes of their own, and each method has one cutoff for them and the slab. Atoms count as bonded within 1.22 times the sum of their covalent radii plus 0.1 Å, and hollows of different stacking aren't told apart.", "search": "The learned potential PET-MAD began 18 scans and 40 guesses with the bonds half made, and refined the lowest, which it also tried at 24 other places. Another learned potential climbed from 32 copies of the lowest tops. DFT tried 2 of the lowest paths, and a lower one may exist. Moves between sites and conformers are taken to be faster than the step. One calculator jumped between all these structures, which is the likely cause of any warning on its trajectory's energy.", "known_errors": ["Against 15 barriers of small molecules on Ru, Rh, Ir and NiAl, derived from measurements (three are those of functionals that match molecular beams, one of them RPBE), the mean absolute error was 0.41 eV (46% of the mean size) in rev-vdW-DF2, 0.50 (55%) in r²SCAN+rVV10, 0.35 (39%) in optB88-vdW and 0.16 (18%) in RPBE. On average rev-vdW-DF2 put the 7 from the gas 0.56 eV (77%) too low, the 5 splittings on the surface 0.29 eV (31%) too low and the 3 recombinations 0.28 eV (22%) too high. In rev-vdW-DF2, 29 differences between them of over 0.2 eV (0.87 on average) were 58% off, and 86% had the right sign. So rev-vdW-DF2 missed our pass mark (0.2 eV and 25%, with differences under 50% off and 85% right in sign). RPBE met it. Trends between faces are barely tested. No measured case had a halogen, a precursor or a large ligand, or was on Mo or a silicide.", "A random 162 steps were searched again on PET-MAD alone, about three times as hard and from another seed. In rev-vdW-DF2 its top was over 0.1 eV lower (about 14% of a typical barrier) in 24, and that much higher in 11. Only 10 of the lower ones were converged saddles that lead to the products, and those were at most 0.5 eV lower.", "As a test of the program alone, VASP made r²SCAN+rVV10 single points on the same structures for 1099 steps of smaller fragments without spin. Its barriers differed from our DFT code's by a mean 0.004 eV (0.6% of their mean size), and by at most 0.03."], "outcome": "On the lowest proposed path DFT found no saddle, and its start relaxed straight to the products. The top is no stationary point: DFT relaxed it with its reacting coordinates held where PET-MAD's path was highest, and with springs on any other bond within the adsorbate that was about to part.", "in_rev-vdW-DF2": {"apart": {"Cl*": "Cl to 1 Co and 1 Si"}, "along_the_path": {"top": {"eV_against_the_top_on_the_structures_mesh": 0.0, "parting_Cl1–Cl2_Å": 2.06, "bonded": "Cl to 1 Si"}, "after": {"eV_against_the_top_on_the_structures_mesh": -3.18, "parting_Cl1–Cl2_Å": 3.72, "bonded": "Cl to 1 Co and 1 Si (×2)"}}, "at_the_top": {"bonds_to_the_slab_Å": {"Cl1–Si(s)": [2.27]}, "own_bonds_Å": {"Cl1–Cl2": 2.06}, "bader_charge_e": -0.44, "bader_charges_e": {"Cl1": -0.27, "Cl2": -0.17}, "work_function_eV": {"clean": 5.15, "with_it": 5.31}, "largest_move_of_a_slab_atom_Å": 0.12, "wavenumbers_cm-1": "111i 81i 40 61 95 348", "structure_Å": "Cl1 0.00 0.00 2.15; Cl2 0.84 1.66 3.03; Si(s) -0.62 0.11 -0.04"}}, "notes": ["Cl2* has no energy, as it relaxed to 2 Cl*.", "No barrier was sought between the gas and its adsorbed state."], "run_times": ["a search for a fragment's poses with the learned potential PET-MAD (110 atoms): 301 s on 16 vCPUs (AMD EPYC).", "a search for a step's saddles with the learned potential PET-MAD (110 atoms): 2,662 s on 16 vCPUs (AMD EPYC).", "rev-vdW-DF2 search for a saddle and its ends in our DFT code, with the learned potential PET-MAD choosing the steps, 2 runs (110 atoms): 642 to 3,067 s each on 16 vCPUs (AMD EPYC).", "rev-vdW-DF2 relaxation of a slab in our DFT code (108 atoms): 32 s on 16 vCPUs (AMD EPYC).", "rev-vdW-DF2 single point on a slab in our DFT code, with a search for lower electronic states, 3 runs (108 to 110 atoms): 19 to 389 s each on 16 vCPUs (AMD EPYC).", "r²SCAN+rVV10 single point on a slab in our DFT code, with a search for lower electronic states, 2 runs (108 to 110 atoms): 115 to 240 s each on 16 vCPUs (AMD EPYC).", "optB88-vdW single point on a slab in our DFT code, with a search for lower electronic states, 2 runs (108 to 110 atoms): 45 to 61 s each on 16 vCPUs (AMD EPYC).", "RPBE single point on a slab in our DFT code, with a search for lower electronic states, 2 runs (108 to 110 atoms): 34 to 59 s each on 16 vCPUs (AMD EPYC).", "searches for saddles and their ends with a learned potential, and not DFT (110 atoms): 18 s on one shared H100.", "rev-vdW-DF2 relaxation of a held top in our DFT code, with the learned potential PET-MAD choosing the steps, 2 runs (110 atoms): 112 to 362 s each on 16 vCPUs (Intel Xeon).", "rev-vdW-DF2 force constants of an adsorbate by finite differences in our DFT code (110 atoms): 259 s on 16 vCPUs (AMD EPYC)."]}